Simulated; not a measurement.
{"formula": "Sc3TiAl4", "space_group": "P4/mmm", "property": "orbital make-up of the electronic states", "method": {"name": "r²SCAN, with Löwdin's projections of the states", "program": "our DFT code", "known_error": "In our tests on 61 crystals, our DFT code and VASP agreed within 0.05 eV on a centre and 1 point on a share nine times in ten, but another choice of orbitals often changes a share by 10 to 60% of itself, and typically moves a centre by 0.1 eV, or by 0.3 for an early metal's d and 0.7 for a metal's p."}, "notes": ["Our DFT code projects the states on free atoms' orbitals, made orthogonal by Löwdin's method, and our own script averages over energy, so counts and shares are approximate.", "A shell's centre is the mean energy of the middle 80% of its filled states, over all its element's atoms, and its marks are the means around their 10% and 90% points. Its count includes its share of the bonds, so a formally empty shell has one too.", "Energies are from the Fermi level, and states are counted down to −17 eV. A shell may have gaps between its marks, so its centre is a mean and needn't be a level. Weight in a distant band can pull a mark far out, and the centre too.", "Densities of states are of both spins, and are converged to about 5%, except beside narrow peaks and in dips. Those at the Fermi level are averaged over about 0.1 eV, so beside a steep edge they take in its tail.", "The rest of the states lies in shells that aren't named, such as most elements' outer s, or in no orbital, as between the atoms. Most metals' empty p shells aren't projected on, so their neighbours' counts and shares take in part of that weight.", "The d shell of Sc is wide enough to take in part of the neighbours' states, so its weight in the filled states and at the Fermi level can be too high.", "The remaining notes are on the crystal's structure and ground state.", "r²SCAN can give a metal moments that are too large, or that the real one lacks, and can choose the wrong order."], "caution": "The crystal's structure or ground state is in some doubt; see the notes after the results.", "structure": {"cell": {"a": 3.359, "c": 13.051}, "sites": [["Sc", "1a", 0, 0, 0], ["Sc", "2g", 0, 0, 0.2591], ["Ti", "1b", 0, 0, 0.5], ["Al", "2h", 0.5, 0.5, 0.1297], ["Al", "2h", 0.5, 0.5, 0.392]], "relaxed_in": "r²SCAN", "starting_structure": "a calculated one from the Alexandria database"}, "values": {"filled_shells": {"Sc 3d": {"electrons_per_atom": 2.0, "centre_eV": -1.94, "lower_mark_eV": -4.9, "upper_mark_eV": -0.4}, "Ti 3d": {"electrons_per_atom": 3.0, "centre_eV": -1.64, "lower_mark_eV": -4.4, "upper_mark_eV": -0.4}, "Al 3p": {"electrons_per_atom": 2.4, "centre_eV": -2.88, "lower_mark_eV": -6.1, "upper_mark_eV": -1.1}}, "states_at_the_fermi_level_per_eV_per_atom": 0.34, "mean_states_per_eV_per_atom_in_ranges_from_the_fermi_level": {"−1.5 to 0 eV": 0.51, "−0.3 to 0 eV": 0.34, "0 to 0.3 eV": 0.45, "0 to 1.5 eV": 1.1}, "shares_at_the_fermi_level_percent": {"Sc 3d": 52, "Ti 3d": 25, "Al 3p": 12, "the rest": 12}, "states_at_the_fermi_level_per_eV_per_atom_of_its_element": {"Sc 3d": 0.47, "Ti 3d": 0.67, "Al 3p": 0.079}}, "ground_state": {"method": "r²SCAN", "program": "our DFT code", "energy_above_hull_meV_per_atom": 35, "magnetic_order": "ferromagnetic", "kind_of_order_is_decided_in_this_method": false}, "notes_on_the_results": {"notes": ["Within 1.5 eV of the Fermi level the density of states, per eV and atom and averaged over about 0.1 eV, is highest (1.37) at +1.35 eV. Within 1.5 eV of the Fermi level it is lowest (0.32) at −0.05 eV.", "The remaining notes are on the crystal's structure and ground state.", "The magnetic order is undecided, since the lowest states are too close to rank with confidence."]}, "run_times": {"this_property": ["Our DFT code, r²SCAN single point with density of states, 2 runs (8 atoms, 2,000-point k-mesh for the density of states, spin-polarised): 16 s (363 k-points) and 43 s (1,024 k-points) on 16 vCPUs (AMD EPYC)."]}}